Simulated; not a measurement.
{"formula": "CeS", "space_group": "Fm-3m", "property": "formation and cohesive energy", "units": {"formation energy": "eV per atom", "cohesive energy": "eV per atom"}, "notes": ["The measured volume is a single paper's, mostly at room temperature, and other papers' can differ from it by 1 or 2%.", "These energies are for 0 K, without zero-point motion, and without spin–orbit coupling unless their method names it.", "The starting structure is a measured one from the Crystallography Open Database, with 2 atoms in the primitive cell.", "Each ground state has the lowest of a few collinear magnetic orders, which needn't be the real crystal's.", "A method without structure_from relaxed the crystal itself. Its time sums all of its runs on this crystal, with any search of magnetic orders. A method with structure_from starts from that ground state, whose runs its time leaves out, and so does one with relaxed_again_from, which then relaxes the crystal by its own method. Runs on elements and free atoms, which many crystals share, are mostly left out too. Machines differ, so like runs' times can differ severalfold. K-points are counted before symmetry."], "notes_on_several_methods": [{"methods": ["MACE-MPA-0 (a learned potential that was trained on PBE), at its own relaxed structure and not DFT's", "PET-OMat (a learned potential that was trained on PBE), at its own relaxed structure and not DFT's", "PET-OMATPES (a learned potential that was trained on r²SCAN), at its own relaxed structure and not DFT's", "BLYP", "PBE in our DFT code", "revPBE", "RPBE", "BEEF-vdW", "optB88-vdW", "rev-vdW-DF2", "rVV10", "vdW-DF2", "BEEF-vdW, with its ensemble's spread", "LAK", "MS2", "r²SCAN", "r²SCAN+D3", "r²SCAN+D4", "r²SCAN+rVV10", "SCAN", "RPA"], "note": "The ground state's runs didn't search the filling of the open d or f shell, so a state of lower energy, perhaps with a gap, may have been missed."}], "calculated": {"learned potentials": [{"method": "MACE-MPA-0 (a learned potential that was trained on PBE), at its own relaxed structure and not DFT's", "program": "UPET 0.3.1; MACE 0.3.16; ASE 3.30", "values": {"formation energy": -2.031}, "vCPU_hours": 0.24, "longest_run": "The learned potentials MACE-MPA-0, PET-MAD, PET-OMat and PET-OMATPES, relaxation in each (32 atoms): 1.9 min on 4 vCPUs (AMD EPYC)", "time_is_shared_with": ["PET-OMATPES", "PET-OMat"]}, {"method": "PET-OMat (a learned potential that was trained on PBE), at its own relaxed structure and not DFT's", "program": "UPET 0.3.1; MACE 0.3.16; ASE 3.30", "values": {"formation energy": -2.04}, "vCPU_hours": 0.24, "longest_run": "The learned potentials MACE-MPA-0, PET-MAD, PET-OMat and PET-OMATPES, relaxation in each (32 atoms): 1.9 min on 4 vCPUs (AMD EPYC)", "time_is_shared_with": ["PET-OMATPES", "MACE-MPA-0"]}, {"method": "PET-OMATPES (a learned potential that was trained on r²SCAN), at its own relaxed structure and not DFT's", "program": "UPET 0.3.1; MACE 0.3.16; ASE 3.30", "values": {"formation energy": -2.33}, "vCPU_hours": 0.24, "longest_run": "The learned potentials MACE-MPA-0, PET-MAD, PET-OMat and PET-OMATPES, relaxation in each (32 atoms): 1.9 min on 4 vCPUs (AMD EPYC)", "time_is_shared_with": ["PET-OMat", "MACE-MPA-0"]}], "the local density approximation": [{"method": "LDA", "program": "our DFT code", "notes": ["Its PAW files were made for PBE, and in tests two programs' LDA formation energies typically differed by 0.01 eV per atom, and by 0.02 in oxides."], "values": {"formation energy": -2.115}, "volume_above_measured_percent": -10.6, "magnetic_order": "none", "vCPU_hours": 0.087, "longest_run": "Our DFT code, LDA single point (4 atoms, 864 k-points, spin-polarised, light settings): 20 s on 4 vCPUs (AMD EPYC)"}], "GGAs": [{"method": "BLYP", "program": "our DFT code", "values": {"formation energy": -2.092}, "volume_above_measured_percent": 4.2, "magnetic_order": "antiferromagnetic", "vCPU_hours": 2.2, "longest_run": "Our DFT code, BLYP relaxation (4 atoms, 2,048 k-points, spin-polarised, 5 steps): 2.7 min on 16 vCPUs (Intel Xeon)"}, {"method": "PBE", "program": "VASP 6.6.1", "values": {"formation energy": -2.05}, "volume_above_measured_percent": -4.6, "magnetic_order": "none"}, {"method": "PBE", "program": "our DFT code", "values": {"formation energy": -2.057}, "volume_above_measured_percent": -4.1, "magnetic_order": "antiferromagnetic, undecided", "vCPU_hours": 0.41, "longest_run": "Our DFT code, PBE single point with band energies (4 atoms, 2,744 k-points, bands at 205 k-points, spin-polarised): 66 s on 4 vCPUs (Intel Xeon)"}, {"method": "PBEsol", "program": "our DFT code", "values": {"formation energy": -2.09}, "volume_above_measured_percent": -8.9, "magnetic_order": "none", "vCPU_hours": 0.11, "longest_run": "Our DFT code, PBEsol single point (4 atoms, 864 k-points, spin-polarised, light settings): 35 s on 4 vCPUs (Intel Xeon)"}, {"method": "PBEsol", "program": "VASP 6.6.1", "values": {"formation energy": -2.084}, "volume_above_measured_percent": -8.9, "magnetic_order": "none"}, {"method": "revPBE", "program": "our DFT code", "values": {"formation energy": -1.994}, "volume_above_measured_percent": -1.9, "magnetic_order": "antiferromagnetic", "vCPU_hours": 0.48, "longest_run": "Our DFT code, revPBE single point with band energies (4 atoms, 2,744 k-points, bands at 205 k-points, spin-polarised): 45 s on 4 vCPUs (AMD EPYC)"}, {"method": "RPBE", "program": "our DFT code", "values": {"formation energy": -1.984}, "volume_above_measured_percent": -1.0, "magnetic_order": "antiferromagnetic", "vCPU_hours": 0.49, "longest_run": "Our DFT code, RPBE relaxation (2 atoms, 16×16×16 k-mesh, spin-polarised, 5 steps): 46 s on 4 vCPUs (Intel Xeon)"}], "GGAs with dispersion forces": [{"method": "BEEF-vdW", "program": "VASP 6.6.1", "values": {"formation energy": -2.104}, "volume_above_measured_percent": 2.0, "magnetic_order": "antiferromagnetic, undecided"}, {"method": "optB86b-vdW", "program": "VASP 6.6.1", "values": {"formation energy": -2.124}, "volume_above_measured_percent": -6.3, "magnetic_order": "none"}, {"method": "optB88-vdW", "program": "VASP 6.6.1", "values": {"formation energy": -2.168}, "volume_above_measured_percent": -2.9, "magnetic_order": "antiferromagnetic"}, {"method": "PBE+D3", "program": "our DFT code", "values": {"formation energy": -2.11}, "volume_above_measured_percent": -8.1, "magnetic_order": "none", "vCPU_hours": 0.29, "longest_run": "Our DFT code, PBE+D3 relaxation (4 atoms, 2,744 k-points, spin-polarised, 4 steps): 40 s on 16 vCPUs (AMD EPYC)"}, {"method": "rev-vdW-DF2", "program": "VASP 6.6.1", "values": {"formation energy": -2.131}, "volume_above_measured_percent": -5.4, "magnetic_order": "antiferromagnetic"}, {"method": "revPBE+D3", "program": "our DFT code", "values": {"formation energy": -2.123}, "volume_above_measured_percent": -9.5, "magnetic_order": "none", "vCPU_hours": 0.12, "longest_run": "Our DFT code, revPBE+D3 single point (4 atoms, 864 k-points, spin-polarised, light settings): 39 s on 4 vCPUs (Intel Xeon)"}, {"method": "rVV10", "program": "VASP 6.6.1", "values": {"formation energy": -2.118}, "volume_above_measured_percent": -0.5, "magnetic_order": "antiferromagnetic"}, {"method": "vdW-DF-cx", "program": "VASP 6.6.1", "values": {"formation energy": -2.113}, "volume_above_measured_percent": -7.8, "magnetic_order": "none"}, {"method": "vdW-DF2", "program": "VASP 6.6.1", "values": {"formation energy": -2.22}, "volume_above_measured_percent": 10.1, "magnetic_order": "antiferromagnetic, undecided"}, {"method": "vdW-DF3-opt2", "program": "VASP 6.6.1", "values": {"formation energy": -2.132}, "volume_above_measured_percent": -6.5, "magnetic_order": "none"}, {"method": "BEEF-vdW, with its ensemble's spread", "program": "VASP 6.6.1", "relaxed_again_from": "r²SCAN", "magnetic_order_of_its_ground_state": "antiferromagnetic", "uncertainty_of_the_calculation": {"formation energy": 0.17}, "values": {"formation energy": -2.103}}], "meta-GGAs": [{"method": "LAK", "program": "VASP 6.6.1", "values": {"formation energy": -2.355}, "volume_above_measured_percent": 6.4, "magnetic_order": "antiferromagnetic"}, {"method": "MS2", "program": "VASP 6.6.1", "notes": ["In our tests on magnetic metals, MS2's runs in VASP on one structure settled in states up to 0.17 eV per atom apart."], "values": {"formation energy": -2.21}, "volume_above_measured_percent": -0.5, "magnetic_order": "antiferromagnetic"}, {"method": "revTPSS", "program": "VASP 6.6.1", "notes": ["In our tests this functional took one or more elements, which it isn't run on, to energies that seem too low by over 0.1 eV per atom. A compound could do the same."], "values": {"formation energy": -2.09}, "volume_above_measured_percent": -6.3, "magnetic_order": "none"}, {"method": "r²SCAN", "program": "our DFT code", "values": {"formation energy": -2.349, "cohesive energy": 5.81}, "volume_above_measured_percent": 1.6, "magnetic_order": "antiferromagnetic", "vCPU_hours": 0.8, "longest_run": "Our DFT code, r²SCAN single point (8 atoms, 1,024 k-points, spin-polarised): 57 s on 16 vCPUs (Intel Xeon)"}, {"method": "r²SCAN", "program": "VASP 6.6.1", "values": {"formation energy": -2.359, "cohesive energy": 5.82}, "volume_above_measured_percent": 1.1, "magnetic_order": "antiferromagnetic, undecided"}, {"method": "r²SCAN+D3", "program": "our DFT code", "values": {"formation energy": -2.354}, "volume_above_measured_percent": -0.2, "magnetic_order": "antiferromagnetic", "vCPU_hours": 0.7, "longest_run": "Our DFT code, r²SCAN+D3 relaxation (4 atoms, 2,048 k-points, spin-polarised, 4 steps): 51 s on 16 vCPUs (AMD EPYC)"}, {"method": "r²SCAN+D4", "program": "our DFT code", "values": {"formation energy": -2.371}, "volume_above_measured_percent": 0.6, "magnetic_order": "antiferromagnetic", "vCPU_hours": 0.7, "longest_run": "Our DFT code, r²SCAN+D4 relaxation (4 atoms, 2,048 k-points, spin-polarised, 4 steps): 57 s on 16 vCPUs (AMD EPYC)"}, {"method": "r²SCAN+rVV10", "program": "our DFT code", "values": {"formation energy": -2.346, "cohesive energy": 6.06}, "volume_above_measured_percent": 0.1, "magnetic_order": "antiferromagnetic", "vCPU_hours": 0.69, "longest_run": "Our DFT code, r²SCAN+rVV10 single point with band energies (8 atoms, 1,024 k-points, bands at 105 k-points, spin-polarised): 47 s on 16 vCPUs (Intel Xeon)"}, {"method": "SCAN", "program": "VASP 6.6.1", "values": {"formation energy": -2.307}, "volume_above_measured_percent": 0.0, "magnetic_order": "antiferromagnetic, undecided"}], "hybrid functionals": [{"method": "B3LYP", "program": "our DFT code", "notes": ["Elemental Ce has several states of the f electrons in B3LYP, and we haven't checked that the lowest is found. So a formation energy is less sure than usual."], "values": {"formation energy": -2.347}, "volume_above_measured_percent": 5.4, "magnetic_order": "antiferromagnetic, undecided", "vCPU_hours": 95, "longest_run": "Our DFT code, B3LYP single point, unfinished (8 atoms, 256 k-points, spin-polarised): 5.0 h on 16 vCPUs (AMD EPYC)", "notes_on_the_results": {"notes": ["Its formation energy is from double hcp Ce (space group P6_3/mmc, ferromagnetic in the lowest state that our search found in B3LYP; B3LYP puts this form 18 meV per atom lower than fcc Ce) and orthorhombic S₈ (space group Fddd)."]}}, {"method": "r²SCAN0", "program": "our DFT code", "notes": ["Elemental Ce has several states of the f electrons in r²SCAN0, and we haven't checked that the lowest is found. So a formation energy is less sure than usual."], "values": {"formation energy": -2.537}, "volume_above_measured_percent": 1.4, "magnetic_order": "antiferromagnetic", "vCPU_hours": 22, "longest_run": "Our DFT code, r²SCAN0 relaxation (8 atoms, 256 k-points, spin-polarised, 4 steps): 29 min on 16 vCPUs (AMD EPYC)", "notes_on_the_results": {"notes": ["Its formation energy is from distorted fcc Ce (space group I4/mmm, ferromagnetic in the lowest state that our search found in r²SCAN0) and orthorhombic S₈ (space group Fddd)."]}}, {"method": "r²SCANh", "program": "our DFT code", "notes": ["Elemental Ce has several states of the f electrons in r²SCANh, and we haven't checked that the lowest is found. So a formation energy is less sure than usual."], "values": {"formation energy": -2.491}, "volume_above_measured_percent": 1.6, "magnetic_order": "antiferromagnetic", "vCPU_hours": 15, "longest_run": "Our DFT code, r²SCANh single point, with its SCF unconverged (8 atoms, 256 k-points, spin-polarised): 18 min on 16 vCPUs (AMD EPYC)", "notes_on_the_results": {"notes": ["Its formation energy is from double hcp Ce (space group P6_3/mmc, ferrimagnetic in the lowest state that our search found in r²SCANh; r²SCANh puts this form 228 meV per atom lower than fcc Ce) and orthorhombic S₈ (space group Fddd)."]}}], "the RPA": [{"method": "RPA", "program": "VASP 6.6.1", "structure_from": "r²SCAN", "magnetic_order_of_its_ground_state": "antiferromagnetic", "uncertainty_of_the_calculation": {"formation energy": 0.16}, "notes": ["In our two tests on magnetic alloys the RPA was no surer than r²SCAN.", "The RPA's orbitals, r²SCAN's and not PBEsol's, were chosen here partly because they matched measured energies and volumes slightly better, in tests that may have included this crystal."], "values": {"formation energy": -1.97}}]}, "without_a_value": [{"methods": ["HSE06 in our DFT code", "HSE06+D3 in our DFT code", "HSEsol in our DFT code", "PBE0 in our DFT code"], "why": "It gave no result. The electrons did not reach self-consistency."}, {"methods": ["AM05 in VASP"], "why": "It ran, and gave no value of this that we count. Its report says: Elemental S couldn't be calculated in AM05, so there is no formation energy."}, {"methods": ["r²SCAN in ABINIT"], "why": "Our set-up doesn't run it."}, {"methods": ["r²SCAN-L in VASP", "OFR2 in VASP"], "why": "It gave no result. The electrons settled in another state when the bands were calculated."}, {"methods": ["AFQMC on cohesion, on r²SCAN in our DFT code"], "why": "Our set-up doesn't run it: This set-up of AFQMC has no energy for a free atom of Ce."}, {"methods": ["diffusion Monte Carlo on cohesion, on r²SCAN in our DFT code"], "why": "Our set-up doesn't run it: This tool has no energy for a free atom of Ce."}]}